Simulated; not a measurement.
{"formula": "EuGdAgTe3", "space_group": "P2_1/m", "property": "relaxed structure and formation energy", "method": {"name": "r²SCAN+rVV10", "program": "dft"}, "notes": ["The hull is built from a list of measured and predicted phases of these elements, in the same method. Most of those were relaxed by a learned potential and then loosely by DFT, which in a few left the potential's cell as it was.", "In our tests the cohesive energies of 22 transition metals missed by 0.4 eV per atom on average, and a compound carries its elements' errors in proportion.", "A label such as Te1 counts that element's sites, in the structure's order.", "r²SCAN can make the volume of a compound of divalent Eu 5% too small."], "caution": "Some of these results are doubtful; see the notes after them.", "structure": {"cell": {"a": 8.833, "b": 4.377, "c": 9.845, "beta": 103.64}, "sites": [["Ag", "2e", 0.0824, 0.25, 0.0808], ["Eu", "2e", 0.1926, 0.25, 0.7477], ["Gd", "2e", 0.677, 0.25, 0.6679], ["Te", "2e", 0.0883, 0.25, 0.3692], ["Te", "2e", 0.5717, 0.25, 0.3409], ["Te", "2e", 0.7399, 0.25, 0.9884]], "relaxed_in": "r²SCAN+rVV10", "before_relaxation": {"source": "a calculated one from the Open Quantum Materials Database", "space_group": "P2_1/m", "cell": {"a": 8.401, "b": 4.364, "c": 10.485, "beta": 104.34}, "sites": [["Ag", "2e", 0.0841, 0.25, 0.0874], ["Eu", "2e", 0.2299, 0.25, 0.7889], ["Gd", "2e", 0.6889, 0.25, 0.6659], ["Te", "2e", 0.0567, 0.25, 0.3496], ["Te", "2e", 0.5792, 0.25, 0.3555], ["Te", "2e", 0.717, 0.25, 0.9675]]}}, "values": {"formation_energy_eV_per_atom": -1.39, "energy_above_hull_meV_per_atom": 0, "cohesive_energy_eV_per_atom": 4.28, "band_gap_eV": 0.0, "states_at_fermi_level_per_eV_per_atom": 0.15, "unenhanced_sommerfeld_coefficient_mJ_per_K2_per_mol_of_atoms": 0.35, "density_g_per_cm3": 7.18, "volume_Å3_per_atom": 30.82, "magnetic_order": "ferromagnetic", "kind_of_order_is_decided_in_this_method": false, "net_moment_μB_per_formula_unit": 14.0, "formation_energy_with_spin_orbit_eV_per_atom": -1.382, "band_gap_with_spin_orbit_eV": 0.0, "states_at_fermi_level_with_spin_orbit_per_eV_per_atom": null, "dimensions_of_bonding": 3, "is_polar": false, "nearest_neighbours_Å": {"Ag–Te": 2.83, "Gd–Te": 3.07, "Eu–Te": 3.28}, "neighbours": {"Ag": "4 Te (1 at 2.83, 2 at 2.87 and 1 at 2.95 Å), 2 Ag at 2.89 Å, 2 Gd at 3.60 Å and 1 Eu at 3.63 Å", "Eu": "7 Te at 3.28 to 3.62 Å and 1 Ag at 3.63 Å", "Gd": "6 Te (1 at 3.07, 4 at 3.09 and 1 at 3.13 Å) and 2 Ag at 3.60 Å [GdTe₆ octahedron, angles 86 to 99°]", "Te1": "1 Ag at 2.83 Å, 2 Gd at 3.09 Å and 3 Eu (2 at 3.31 and 1 at 3.62 Å)", "Te2": "3 Gd (2 at 3.09 and 1 at 3.13 Å) and 2 Eu at 3.28 Å", "Te3": "3 Ag (2 at 2.87 and 1 at 2.95 Å), 1 Gd at 3.07 Å and 2 Eu at 3.34 Å"}, "lowest_mixture_of_other_formulas": [{"formula": "Gd2Te3", "space_group": "Pnma", "share_of_atoms": 0.417, "formation_energy_eV_per_atom": -1.648, "structure_is_from": "the Materials Project"}, {"formula": "EuTe", "space_group": "Fm-3m", "share_of_atoms": 0.333, "formation_energy_eV_per_atom": -1.973, "structure_is_from": "the Materials Project"}, {"formula": "Ag2Te", "space_group": "P2_1/c", "share_of_atoms": 0.25, "formation_energy_eV_per_atom": -0.081, "structure_is_from": "the Materials Project"}], "energy_above_that_mixture_meV_per_atom": -25}, "notes_on_the_results": {"notes": ["DFT reaches this structure both by itself and after a learned potential has taken the relaxation's first steps. No distortion of lower symmetry was looked for, except any that an order of spins or orbitals brings, so the crystal may be unstable against one.", "The values with spin–orbit coupling rest on a further run, with no atom moved and the spins started along c. All the others leave it out. The states vary steeply with energy near the Fermi level, so their average can be far from the density at that level itself.", "The states at the Fermi level are averaged over about 0.1 eV. Its bands overlap so little that this average may be what gives it most of them, so they and the Sommerfeld coefficient are only rough.", "The crystal's relaxation moved far from the starting structure.", "Through its 4 Te, Ag shares edges with 2 Ag, 3 Eu and 2 Gd, and corners with 2 Ag (Ag–Te–Ag 100°), 3 Eu and 1 Gd. Through its 7 Te, Eu shares faces with 2 Eu, edges with 3 Ag, 2 Eu and 4 Gd, and corners with 3 Ag and 6 Gd. Through its 6 Te, Gd shares edges with 2 Ag, 4 Eu and 4 Gd, and corners with 1 Ag and 6 Eu.", "The formation energy is relative to fcc Ag, distorted bcc Eu (antiferromagnetic in r²SCAN+rVV10), ferromagnetic hcp Gd and trigonal Te.", "Another structure of this formula, one from OQMD in space group Pnma, lies 3 meV per atom below the crystal, which counts as a tie, and has nearly the same volume.", "The magnetic order is undecided, since the lowest states are too close to rank with confidence.", "Any gap is under 0.05 eV, as the valence and conduction bands touch or nearly do. r²SCAN puts europium's filled 4f states too high, which often closes a gap, and then makes its magnetic order unreliable. In that functional the crystal's electrons nearly fill whole bands, so the real one may well be a semiconductor.", "With spin–orbit coupling any gap is at most 0.03 eV.", "r²SCAN+rVV10 can choose the wrong magnetic order in a metal."], "on_the_method": {"known_error": "On compounds with a large volume per atom in our tests, it missed measured formation enthalpies by 0.06 eV per atom and volumes by 1.7% on average. Its competing phases and elements may have used any of our builds. Put on one zero, their energies agreed within 0.13 meV per atom in nine of ten, but about one magnetic run in fifty ended in another state."}}, "run_times": {"relaxation_and_ground_state": ["The learned potential PET-OMat, first guess at the structure, which DFT may not use (12 atoms): 16 s on 4 vCPUs (AMD EPYC).", "r²SCAN+rVV10 single point, 2 runs (12 atoms, spin-polarised): 43 s (24 k-points) and 45 s (30 k-points) on 4 vCPUs (Intel Xeon).", "r²SCAN+rVV10 single point, 29 runs (spin-polarised): from 16 s (12 atoms, 80 k-points, light settings) to 67 s (12 atoms, 240 k-points) on 16 vCPUs (Intel Xeon), summing to 16 min.", "r²SCAN+rVV10 relaxation, 3 runs (12 atoms, spin-polarised): from 17 s (36 k-points, 2 steps) to 58 s (100 k-points, 5 steps) on 16 vCPUs (Intel Xeon), summing to 1.9 min.", "r²SCAN+rVV10 single point with band energies, 5 runs (12 atoms, 240 k-points, spin-polarised): from 32 s (bands at 10 k-points) to 83 s (bands at 197 k-points) on 16 vCPUs (Intel Xeon), summing to 4.1 min.", "r²SCAN+rVV10 single point with density of states (12 atoms, 48 k-points, 384-point k-mesh for the density of states, spin-polarised): 79 s on 16 vCPUs (Intel Xeon).", "r²SCAN+rVV10+SOC single point with density of states (12 atoms, 48 k-points, 384-point k-mesh for the density of states): 15 min on 16 vCPUs (Intel Xeon).", "r²SCAN+rVV10+SOC single point with band energies (12 atoms, 48 k-points, bands at 19 k-points): 58 s on 16 vCPUs (Intel Xeon).", "Together these used 11 vCPU-hours."]}}